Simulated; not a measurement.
{"formula": "La3IrGe3", "space_group": "C2/m", "property": "orbital make-up of the electronic states", "method": {"name": "r²SCAN, with Löwdin's projections of the states", "program": "our DFT code", "known_error": "In our tests on 61 crystals, our DFT code and VASP agreed within 0.05 eV on a centre and 1 point on a share nine times in ten, but another choice of orbitals often changes a share by 10 to 60% of itself, and typically moves a centre by 0.1 eV, or by 0.3 for an early metal's d and 0.7 for a metal's p."}, "notes": ["Our DFT code projects the states on free atoms' orbitals, made orthogonal by Löwdin's method, and our own script averages over energy, so counts and shares are approximate.", "A shell's centre is the mean energy of the middle 80% of its filled states, over all its element's atoms, and its marks are the means around their 10% and 90% points. Its count includes its share of the bonds, so a formally empty shell has one too.", "Energies are from the Fermi level, and states are counted down to −12 eV, or −17 for La 5d, Ge 4s and Ge 4p. A shell may have gaps between its marks, so its centre is a mean and needn't be a level. Weight in a distant band can pull a mark far out, and the centre too.", "Densities of states are of both spins, and are converged to about 5%, except beside narrow peaks and in dips. Those at the Fermi level are averaged over about 0.1 eV, so beside a steep edge they take in its tail.", "The rest of the states lies in shells that aren't named, such as most elements' outer s, or in no orbital, as between the atoms. Most metals' empty p shells aren't projected on, so their neighbours' counts and shares take in part of that weight.", "The d shell of La is wide enough to take in part of the neighbours' states, so its weight in the filled states and at the Fermi level can be too high.", "The f shell of La is empty in the free atom, so its count is mixed in from other states, and its weight in the filled states and at the Fermi level depends much on the projection.", "These states are calculated without spin–orbit coupling, which would split Ir 5d.", "The remaining notes are on the crystal's structure and ground state.", "r²SCAN can give a metal moments that are too large, or that the real one lacks, and can choose the wrong order."], "caution": "The crystal's structure or ground state is in some doubt; see the notes after the results.", "values": {"filled_shells": {"La 5d": {"electrons_per_atom": 2.1, "centre_eV": -2.1, "lower_mark_eV": -7.0, "upper_mark_eV": -0.3}, "La 4f": {"electrons_per_atom": 0.2, "centre_eV": -1.62, "lower_mark_eV": -4.7, "upper_mark_eV": -0.2}, "Ir 5d": {"electrons_per_atom": 8.0, "centre_eV": -2.59, "lower_mark_eV": -4.1, "upper_mark_eV": -1.0}, "Ge 4s": {"electrons_per_atom": 1.4, "centre_eV": -8.5, "lower_mark_eV": -9.9, "upper_mark_eV": -4.9}, "Ge 4p": {"electrons_per_atom": 2.8, "centre_eV": -2.53, "lower_mark_eV": -5.3, "upper_mark_eV": -0.7}}, "states_at_the_fermi_level_per_eV_per_atom": 0.64, "mean_states_per_eV_per_atom_in_ranges_from_the_fermi_level": {"−1.5 to 0 eV": 0.66, "−0.3 to 0 eV": 0.71, "0 to 0.3 eV": 0.49, "0 to 1.5 eV": 0.64}, "shares_at_the_fermi_level_percent": {"La 5d": 47, "Ge 4p": 23, "Ir 5d": 15, "La 4f": 5, "Ge 4s": 2, "the rest": 8}, "states_at_the_fermi_level_per_eV_per_atom_of_its_element": {"La 5d": 0.7, "La 4f": 0.081, "Ir 5d": 0.67, "Ge 4s": 0.023, "Ge 4p": 0.35}}, "structure": {"cell": {"a": 11.35, "b": 4.436, "c": 14.606, "beta": 109.5}, "sites": [["La", "4i", 0.0297, 0, 0.3862], ["La", "4i", 0.1077, 0, 0.9224], ["La", "4i", 0.2447, 0, 0.2343], ["Ir", "4i", 0.2538, 0, 0.6156], ["Ge", "4i", 0.3332, 0, 0.4617], ["Ge", "4i", 0.3968, 0, 0.925], ["Ge", "4i", 0.458, 0, 0.7654]], "relaxed_in": "r²SCAN", "starting_structure": "a calculated one from the Alexandria database"}, "ground_state": {"method": "r²SCAN", "program": "our DFT code", "energy_above_hull_meV_per_atom": 30, "magnetic_order": "ferromagnetic", "kind_of_order_is_decided_in_this_method": false}, "notes_on_the_results": {"notes": ["Within 1.5 eV of the Fermi level the density of states, per eV and atom and averaged over about 0.1 eV, is highest (0.92) at the upper end of that range. Within 1.5 eV of the Fermi level it is lowest (0.43) at +0.15 eV.", "The remaining notes are on the crystal's structure and ground state.", "The magnetic order is undecided, since the lowest states are too close to rank with confidence."]}, "run_times": {"this_property": ["Our DFT code, r²SCAN single point with density of states (14 atoms, 9×9×9 k-mesh, 16×16×16 k-mesh for the density of states, spin-polarised): 11 min on 16 vCPUs (AMD EPYC)."]}}